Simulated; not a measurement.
{"formula": "PdAuGa2", "space_group": "P2_1/m", "property": "Bader charges", "method": {"name": "r²SCAN, with Bader's analysis of the density", "program": "our DFT code", "known_error": "In our tests on over 100 crystals, our DFT code's and VASP's mean charges of an element differed by 0.01 e in the median, and by about 0.3 e at most, in perchlorates, where our DFT code's match a calculation with all the electrons."}, "notes": ["Sites are numbered by element in the order of the structure's list, and are given only where an element's atoms differ by 0.05 e or more.", "A Bader charge is not an oxidation state: in a salt it's usually smaller, and in an alloy it also counts how the atoms share the space.", "Our own script averages the atoms' charges, and gives any maximum of the density on a bond between two like atoms of a non-metal or metalloid to those atoms.", "Electrons between the atoms, as in an electride, count as an atom's unless the density has a maximum there.", "The values leave out spin–orbit coupling."], "structure": {"cell": {"a": 4.45, "b": 4.888, "c": 5.877, "beta": 90.72}, "sites": [["Pd", "2e", 0.1248, 0.25, 0.3726], ["Au", "2e", 0.1284, 0.25, 0.8714], ["Ga", "2e", 0.6136, 0.25, 0.1354], ["Ga", "2e", 0.6248, 0.25, 0.6128]], "relaxed_in": "r²SCAN", "starting_structure": "a calculated one from the Alexandria database"}, "values": {"mean_charges_e": {"Pd": -0.43, "Au": -0.63, "Ga": 0.53}, "charges_of_unlike_sites_e": {"Ga1": 0.55, "Ga2": 0.5}, "mean_basin_volumes_Å3": {"Pd": 17.3, "Au": 20.1, "Ga": 13.3}}, "ground_state": {"method": "r²SCAN", "program": "our DFT code", "energy_above_hull_meV_per_atom": 102, "magnetic_order": "none"}, "run_times": {"this_property": ["Our DFT code, r²SCAN single point with Bader charges (8 atoms, 672 k-points): 15 s on 16 vCPUs (Intel Xeon)."]}}